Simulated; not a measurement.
{"material": "amorphous Sr₀.₈Al₀.₂O₀.₈N₀.₂ on 4H-SiC", "family": "amorphous insulators on GaN and silicon carbide", "design": {"channel": "4H-SiC", "host": "Sr", "guest": "Al", "share": 0.2, "nitrogen": 0.2}, "what": "one periodic stack of amorphous Sr₀.₈Al₀.₂O₀.₈N₀.₂ and 4H-SiC(0001), with two interfaces", "formula": "Al10Sr40C120H24N12O49Si120", "method": "Quenched from the melt with the learned potential PET-MAD, and partly relaxed in r²SCAN with the channel's inner planes held. The barriers use this stack's line-up, HSE06 edges for the channel, and dielectric-dependent PBE0 edges for the vibrating glass. The channel is two mirrored halves, whose backs are capped with hydrogen and face each other across a gap.", "check_against_measurements": {"summary": "Barriers for holes were compared with 18 photoemission values from three groups, mostly of simple oxides on GaN. A change of insulator within one group's values was 0.63 eV off, against 1.03 eV for predicting no change, but among the metal oxides alone it was hardly better than predicting no change. Barriers for electrons failed the same check (1.6 eV off, no better than no change), and oxynitrides, the interface's own dipole and the other properties are unchecked.", "properties": {"barrier for holes": {"bar": "missed, with an error in a change of 0.63 eV, where 0.5 was allowed and predicting no change gives 1.03", "least_change_taken_as_resolved": "0.65 eV"}}, "failed": {"barrier for electrons": "an error in a change of 1.63 eV, against a bar of 0.50 and 1.60 for predicting no change"}}, "known_limit": "Against 12 measured cases on GaN and SiC, ten of this method's conduction edges were within about 0.8 eV, as often high as low. MgO's was about 3 eV too low, and that of an oxide of Al and Ti 1.5 eV too high. So a change in the barrier for electrons between insulators was no better than predicting none.", "caveats": ["By our own rule, a cell is partly crystallised if its cations' strongest Bragg peak is over half a perfect crystal's. Glassy ones have 0.15 to 0.4 of it, and some lie between.", "The hybrid's gaps of these glasses can miss those of real films by about 2 eV either way. Silica's is 9.9 eV against a measured 8.9 (Afanas'ev and Stesmans, 2000), and MgO's barriers on GaN are 2.3 eV for holes and 0.1 for electrons, against a measured 1.2 and 2.8 (Supardan and colleagues, 2019)."], "quench_ps": 13.8, "partly_crystallised": false, "strongest_bragg_peak_of_the_cations": 0.235, "barriers_ev": {"electrons": -0.572, "holes": 0.047}, "r2scan_gap_at_one_k_point_ev": 0.348, "largest_force_left_ev_angstrom": 0.07, "structure_from_learned_potential": {"lattice_angstrom": [[9.228, 5.328, 0.0], [-9.228, 5.328, 0.0], [0.0, 0.0, 50.874]], "sites_fractional": [["Si", 0.9964, 0.4941, 0.5327], ["Si", 0.1684, 0.8384, 0.5399], ["Si", 0.0081, 0.0074, 0.5448], ["Si", 0.1764, 0.3422, 0.5409], ["Si", 0.3354, 0.6732, 0.5397], ["Si", 0.3548, 0.1702, 0.5355], ["Si", 0.508, 0.501, 0.5388], ["Si", 0.67, 0.8346, 0.5393], ["Si", 0.4988, 0.0235, 0.5352], ["Si", 0.6427, 0.3092, 0.5376], ["Si", 0.8356, 0.6652, 0.5421], ["Si", 0.8264, 0.1607, 0.54], ["C", 0.164, 0.6664, 0.5269], ["C", 0.3256, 0.9948, 0.5231], ["C", 0.1779, 0.1723, 0.5292], ["C", 0.3401, 0.5076, 0.5272], ["C", 0.5013, 0.8442, 0.5279], ["C", 0.5031, 0.3401, 0.523], ["C", 0.6718, 0.6685, 0.5268], ["C", 0.8385, 0.0018, 0.5277], ["C", 0.6731, 0.1685, 0.5234], ["C", 0.8243, 0.4909, 0.5289], ["C", 0.9999, 0.834, 0.5286], ["C", 0.001, 0.3283, 0.5272], ["Si", 0.1665, 0.6671, 0.489], ["Si", 0.3311, 0.9985, 0.4875], ["Si", 0.1684, 0.1673, 0.4905], ["Si", 0.3348, 0.5012, 0.4898], ["Si", 0.5006, 0.8356, 0.4898], ["Si", 0.5003, 0.3347, 0.4875], ["Si", 0.6684, 0.6675, 0.4898], ["Si", 0.8348, 0.9999, 0.4904], ["Si", 0.6681, 0.1667, 0.4877], ["Si", 0.8307, 0.4985, 0.4895], ["Si", 0.9993, 0.8343, 0.4908], ["Si", 0.0001, 0.3316, 0.4892], ["C", 0.1667, 0.5, 0.4769], ["C", 0.3333, 0.8333, 0.4769], ["C", 0.1667, 1.0, 0.4769], ["C", 0.3333, 0.3333, 0.4769], ["C", 0.5, 0.6667, 0.4769], ["C", 0.5, 0.1667, 0.4769], ["C", 0.6667, 0.5, 0.4769], ["C", 0.8333, 0.8333, 0.4769], ["C", 0.6667, 1.0, 0.4769], ["C", 0.8333, 0.3333, 0.4769], ["C", 0.0, 0.6667, 0.4769], ["C", 0.0, 0.1667, 0.4769], ["Si", 0.1667, 0.5, 0.4397], ["Si", 0.3333, 0.8333, 0.4397], ["Si", 0.1667, 1.0, 0.4397], ["Si", 0.3333, 0.3333, 0.4397], ["Si", 0.5, 0.6667, 0.4397], ["Si", 0.5, 0.1667, 0.4397], ["Si", 0.6667, 0.5, 0.4397], ["Si", 0.8333, 0.8333, 0.4397], ["Si", 0.6667, 1.0, 0.4397], ["Si", 0.8333, 0.3333, 0.4397], ["Si", 0.0, 0.6667, 0.4397], ["Si", 0.0, 0.1667, 0.4397], ["C", 0.1667, 0.6667, 0.4273], ["C", 0.3333, 0.0, 0.4273], ["C", 0.1667, 0.1667, 0.4273], ["C", 0.3333, 0.5, 0.4273], ["C", 0.5, 0.8333, 0.4273], ["C", 0.5, 0.3333, 0.4273], ["C", 0.6667, 0.6667, 0.4273], ["C", 0.8333, 0.0, 0.4273], ["C", 0.6667, 0.1667, 0.4273], ["C", 0.8333, 0.5, 0.4273], ["C", 0.0, 0.8333, 0.4273], ["C", 0.0, 0.3333, 0.4273], ["Si", 0.1667, 0.6667, 0.3902], ["Si", 0.3333, 0.0, 0.3902], ["Si", 0.1667, 0.1667, 0.3902], ["Si", 0.3333, 0.5, 0.3902], ["Si", 0.5, 0.8333, 0.3902], ["Si", 0.5, 0.3333, 0.3902], ["Si", 0.6667, 0.6667, 0.3902], ["Si", 0.8333, 0.0, 0.3902], ["Si", 0.6667, 0.1667, 0.3902], ["Si", 0.8333, 0.5, 0.3902], ["Si", 0.0, 0.8333, 0.3902], ["Si", 0.0, 0.3333, 0.3902], ["C", 1.0, 0.5, 0.3779], ["C", 0.1667, 0.8333, 0.3779], ["C", 0.0, 0.0, 0.3779], ["C", 0.1667, 0.3333, 0.3779], ["C", 0.3333, 0.6667, 0.3779], ["C", 0.3333, 0.1667, 0.3779], ["C", 0.5, 0.5, 0.3779], ["C", 0.6667, 0.8333, 0.3779], ["C", 0.5, 1.0, 0.3779], ["C", 0.6667, 0.3333, 0.3779], ["C", 0.8333, 0.6667, 0.3779], ["C", 0.8333, 0.1667, 0.3779], ["Si", 1.0, 0.5, 0.3407], ["Si", 0.1667, 0.8333, 0.3407], ["Si", 0.0, 0.0, 0.3407], ["Si", 0.1667, 0.3333, 0.3407], ["Si", 0.3333, 0.6667, 0.3407], ["Si", 0.3333, 0.1667, 0.3407], ["Si", 0.5, 0.5, 0.3407], ["Si", 0.6667, 0.8333, 0.3407], ["Si", 0.5, 1.0, 0.3407], ["Si", 0.6667, 0.3333, 0.3407], ["Si", 0.8333, 0.6667, 0.3407], ["Si", 0.8333, 0.1667, 0.3407], ["C", 0.1667, 0.6667, 0.3283], ["C", 0.3333, 0.0, 0.3283], ["C", 0.1667, 0.1667, 0.3283], ["C", 0.3333, 0.5, 0.3283], ["C", 0.5, 0.8333, 0.3283], ["C", 0.5, 0.3333, 0.3283], ["C", 0.6667, 0.6667, 0.3283], ["C", 0.8333, 0.0, 0.3283], ["C", 0.6667, 0.1667, 0.3283], ["C", 0.8333, 0.5, 0.3283], ["C", 0.0, 0.8333, 0.3283], ["C", 0.0, 0.3333, 0.3283], ["H", 0.1667, 0.6667, 0.3073], ["H", 0.3333, 0.0, 0.3073], ["H", 0.1667, 0.1667, 0.3073], ["H", 0.3333, 0.5, 0.3073], ["H", 0.5, 0.8333, 0.3073], ["H", 0.5, 0.3333, 0.3073], ["H", 0.6667, 0.6667, 0.3073], ["H", 0.8333, 0.0, 0.3073], ["H", 0.6667, 0.1667, 0.3073], ["H", 0.8333, 0.5, 0.3073], ["H", 0.0, 0.8333, 0.3073], ["H", 0.0, 0.3333, 0.3073], ["Si", 0.9925, 0.5029, 0.998], ["Si", 0.1657, 0.8464, 0.9948], ["Si", 0.9989, 0.0009, 0.0058], ["Si", 0.1782, 0.3696, 0.9989], ["Si", 0.3127, 0.6382, 0.9993], ["Si", 0.335, 0.1665, 0.0059], ["Si", 0.5019, 0.5079, 0.0001], ["Si", 0.6698, 0.8316, 0.9995], ["Si", 0.4955, 0.9878, 0.9971], ["Si", 0.6572, 0.3249, 0.9977], ["Si", 0.8277, 0.6622, 0.9979], ["Si", 0.8391, 0.1703, 0.9982], ["C", 0.1616, 0.6718, 0.0097], ["C", 0.333, 0.999, 0.012], ["C", 0.1676, 0.1756, 0.008], ["C", 0.3401, 0.5005, 0.0163], ["C", 0.4943, 0.8217, 0.0106], ["C", 0.4982, 0.3351, 0.0125], ["C", 0.6704, 0.6682, 0.0128], ["C", 0.8343, 0.0037, 0.0128], ["C", 0.665, 0.1603, 0.0106], ["C", 0.8261, 0.4969, 0.0118], ["C", 0.9972, 0.8322, 0.0112], ["C", 0.9993, 0.3389, 0.0117], ["Si", 0.1659, 0.6683, 0.048], ["Si", 0.3341, 0.9988, 0.0494], ["Si", 0.1671, 0.1695, 0.0498], ["Si", 0.3345, 0.5009, 0.0512], ["Si", 0.4982, 0.83, 0.0483], ["Si", 0.5009, 0.3343, 0.0498], ["Si", 0.667, 0.6666, 0.0493], ["Si", 0.8324, 0.0003, 0.05], ["Si", 0.6669, 0.1657, 0.0482], ["Si", 0.8319, 0.499, 0.0486], ["Si", 0.9988, 0.8312, 0.0493], ["Si", 0.9998, 0.3355, 0.0489], ["C", 0.1667, 0.5, 0.0618], ["C", 0.3333, 0.8333, 0.0618], ["C", 0.1667, 1.0, 0.0618], ["C", 0.3333, 0.3333, 0.0618], ["C", 0.5, 0.6667, 0.0618], ["C", 0.5, 0.1667, 0.0618], ["C", 0.6667, 0.5, 0.0618], ["C", 0.8333, 0.8333, 0.0618], ["C", 0.6667, 1.0, 0.0618], ["C", 0.8333, 0.3333, 0.0618], ["C", 0.0, 0.6667, 0.0618], ["C", 0.0, 0.1667, 0.0618], ["Si", 0.1667, 0.5, 0.099], ["Si", 0.3333, 0.8333, 0.099], ["Si", 0.1667, 1.0, 0.099], ["Si", 0.3333, 0.3333, 0.099], ["Si", 0.5, 0.6667, 0.099], ["Si", 0.5, 0.1667, 0.099], ["Si", 0.6667, 0.5, 0.099], ["Si", 0.8333, 0.8333, 0.099], ["Si", 0.6667, 1.0, 0.099], ["Si", 0.8333, 0.3333, 0.099], ["Si", 0.0, 0.6667, 0.099], ["Si", 0.0, 0.1667, 0.099], ["C", 0.1667, 0.6667, 0.1114], ["C", 0.3333, 0.0, 0.1114], ["C", 0.1667, 0.1667, 0.1114], ["C", 0.3333, 0.5, 0.1114], ["C", 0.5, 0.8333, 0.1114], ["C", 0.5, 0.3333, 0.1114], ["C", 0.6667, 0.6667, 0.1114], ["C", 0.8333, 0.0, 0.1114], ["C", 0.6667, 0.1667, 0.1114], ["C", 0.8333, 0.5, 0.1114], ["C", 0.0, 0.8333, 0.1114], ["C", 0.0, 0.3333, 0.1114], ["Si", 0.1667, 0.6667, 0.1485], ["Si", 0.3333, 0.0, 0.1485], ["Si", 0.1667, 0.1667, 0.1485], ["Si", 0.3333, 0.5, 0.1485], ["Si", 0.5, 0.8333, 0.1485], ["Si", 0.5, 0.3333, 0.1485], ["Si", 0.6667, 0.6667, 0.1485], ["Si", 0.8333, 0.0, 0.1485], ["Si", 0.6667, 0.1667, 0.1485], ["Si", 0.8333, 0.5, 0.1485], ["Si", 0.0, 0.8333, 0.1485], ["Si", 0.0, 0.3333, 0.1485], ["C", 1.0, 0.5, 0.1607], ["C", 0.1667, 0.8333, 0.1607], ["C", 0.0, 0.0, 0.1607], ["C", 0.1667, 0.3333, 0.1607], ["C", 0.3333, 0.6667, 0.1607], ["C", 0.3333, 0.1667, 0.1607], ["C", 0.5, 0.5, 0.1607], ["C", 0.6667, 0.8333, 0.1607], ["C", 0.5, 1.0, 0.1607], ["C", 0.6667, 0.3333, 0.1607], ["C", 0.8333, 0.6667, 0.1607], ["C", 0.8333, 0.1667, 0.1607], ["Si", 1.0, 0.5, 0.198], ["Si", 0.1667, 0.8333, 0.198], ["Si", 0.0, 0.0, 0.198], ["Si", 0.1667, 0.3333, 0.198], ["Si", 0.3333, 0.6667, 0.198], ["Si", 0.3333, 0.1667, 0.198], ["Si", 0.5, 0.5, 0.198], ["Si", 0.6667, 0.8333, 0.198], ["Si", 0.5, 1.0, 0.198], ["Si", 0.6667, 0.3333, 0.198], ["Si", 0.8333, 0.6667, 0.198], ["Si", 0.8333, 0.1667, 0.198], ["C", 0.1667, 0.6667, 0.2104], ["C", 0.3333, 0.0, 0.2104], ["C", 0.1667, 0.1667, 0.2104], ["C", 0.3333, 0.5, 0.2104], ["C", 0.5, 0.8333, 0.2104], ["C", 0.5, 0.3333, 0.2104], ["C", 0.6667, 0.6667, 0.2104], ["C", 0.8333, 0.0, 0.2104], ["C", 0.6667, 0.1667, 0.2104], ["C", 0.8333, 0.5, 0.2104], ["C", 0.0, 0.8333, 0.2104], ["C", 0.0, 0.3333, 0.2104], ["H", 0.1667, 0.6667, 0.2314], ["H", 0.3333, 0.0, 0.2314], ["H", 0.1667, 0.1667, 0.2314], ["H", 0.3333, 0.5, 0.2314], ["H", 0.5, 0.8333, 0.2314], ["H", 0.5, 0.3333, 0.2314], ["H", 0.6667, 0.6667, 0.2314], ["H", 0.8333, 0.0, 0.2314], ["H", 0.6667, 0.1667, 0.2314], ["H", 0.8333, 0.5, 0.2314], ["H", 0.0, 0.8333, 0.2314], ["H", 0.0, 0.3333, 0.2314], ["Sr", 0.0014, 0.4894, 0.6574], ["O", 0.8429, 0.6491, 0.574], ["Sr", 0.0298, 0.9835, 0.7488], ["O", 0.1991, 0.8557, 0.5713], ["O", 0.5917, 0.7904, 0.7471], ["Al", 0.71, 0.7126, 0.7473], ["Sr", 0.2898, 0.5416, 0.8738], ["N", 0.1627, 0.8886, 0.9628], ["O", 0.3995, 0.2854, 0.7912], ["O", 0.7715, 0.3871, 0.7176], ["O", 0.2942, 0.7934, 0.9222], ["O", 0.4683, 0.4695, 0.8995], ["Sr", 0.0358, 0.7093, 0.9235], ["O", 0.3963, 0.0984, 0.9209], ["O", 0.6773, 0.2612, 0.7821], ["Sr", 0.0446, 0.3661, 0.9391], ["Sr", 0.6372, 0.5063, 0.6902], ["O", 0.3941, 0.1309, 0.861], ["O", 0.4957, 0.7516, 0.8657], ["Sr", 0.9117, 0.6107, 0.7389], ["O", 0.6821, 0.9294, 0.9149], ["O", 0.4586, 0.0226, 0.6264], ["Sr", 0.9804, 0.7534, 0.8516], ["Sr", 0.2811, 0.0912, 0.5953], ["N", 0.1798, 0.7064, 0.8611], ["Sr", 0.3957, 0.5479, 0.5983], ["O", 0.8616, 0.4131, 0.6194], ["Sr", 0.5653, 0.3199, 0.8908], ["O", 0.251, 0.5301, 0.8225], ["O", 0.1809, 0.5946, 0.7242], ["O", 0.3915, 0.3117, 0.6242], ["Al", 0.3303, 0.943, 0.9438], ["Sr", 0.2826, 0.8789, 0.7184], ["Sr", 0.2787, 0.3962, 0.6533], ["O", 0.9623, 0.8512, 0.8959], ["Sr", 0.1889, 0.0811, 0.8927], ["O", 0.1378, 0.1224, 0.6691], ["Sr", 0.195, 0.2889, 0.8034], ["O", 0.1316, 0.8176, 0.7591], ["O", 0.7336, 0.6541, 0.6471], ["Al", 0.7897, 0.4768, 0.9527], ["N", 0.4962, 0.1648, 0.5598], ["Al", 0.0262, 0.7772, 0.7893], ["O", 0.4987, 0.524, 0.9691], ["N", 0.2255, 0.4997, 0.9728], ["Al", 0.957, 0.1347, 0.6726], ["O", 0.5903, 0.5212, 0.7438], ["O", 0.7938, 0.156, 0.5712], ["Al", 0.6608, 0.7743, 0.6526], ["Al", 0.202, 0.1879, 0.7017], ["Al", 0.1991, 0.673, 0.827], ["N", 0.0222, 0.0249, 0.5776], ["Sr", 0.3685, 0.1205, 0.6592], ["O", 0.1995, 0.8411, 0.6735], ["Sr", 0.4822, 0.7399, 0.9438], ["O", 0.066, 0.3479, 0.7719], ["N", 0.4752, 0.9601, 0.9649], ["O", 0.9601, 0.4972, 0.966], ["O", 0.7437, 0.712, 0.8301], ["Al", 0.8467, 0.8549, 0.8058], ["O", 0.613, 0.2662, 0.6726], ["Sr", 0.9001, 0.3432, 0.8033], ["Sr", 0.6862, 0.749, 0.8871], ["Sr", 0.8974, 0.9701, 0.9387], ["O", 0.8655, 0.1708, 0.9664], ["Sr", 0.083, 0.6119, 0.5928], ["O", 0.8285, 0.6518, 0.9655], ["Sr", 0.972, 0.8492, 0.6743], ["N", 0.6349, 0.3201, 0.9651], ["O", 0.8187, 0.1895, 0.6883], ["O", 0.1771, 0.3684, 0.5722], ["Sr", 0.9875, 0.3415, 0.7281], ["O", 0.5659, 0.7756, 0.6239], ["N", 0.835, 0.7392, 0.7756], ["O", 0.7587, 0.9583, 0.8015], ["O", 0.813, 0.4575, 0.9187], ["N", 0.0518, 0.9395, 0.8092], ["Sr", 0.4955, 0.2622, 0.7483], ["Sr", 0.3348, 0.0549, 0.8171], ["Sr", 0.4025, 0.5789, 0.721], ["O", 0.3587, 0.8247, 0.806], ["Sr", 0.3792, 0.3227, 0.9423], ["O", 0.0177, 0.2786, 0.6498], ["Sr", 0.8213, 0.8257, 0.6015], ["O", 0.3291, 0.6842, 0.5713], ["N", 0.8148, 0.9601, 0.6585], ["Sr", 0.4043, 0.9069, 0.8809], ["Sr", 0.6546, 0.4876, 0.7969], ["O", 0.3513, 0.3631, 0.6969], ["O", 0.2127, 0.5764, 0.6298], ["Sr", 0.7182, 0.1663, 0.6416], ["O", 0.6988, 0.8451, 0.9687], ["Al", 0.6813, 0.2221, 0.7006], ["Sr", 0.2147, 0.6292, 0.7725], ["Sr", 0.5292, 0.7458, 0.8223], ["Sr", 0.3746, 0.7923, 0.6517], ["N", 0.0285, 0.6202, 0.8049], ["Sr", 0.6625, 0.1318, 0.938], ["O", 0.527, 0.7065, 0.6792], ["Sr", 0.6578, 0.4435, 0.6084], ["O", 0.6569, 0.8194, 0.5707], ["O", 0.5199, 0.4747, 0.5696], ["N", 0.8332, 0.7727, 0.7172], ["O", 0.0248, 0.1547, 0.7098], ["Sr", 0.7035, 0.9275, 0.706], ["O", 0.1244, 0.2079, 0.9236], ["Sr", 0.5234, 0.9234, 0.5898], ["Sr", 0.9923, 0.2192, 0.6007], ["Sr", 0.6058, 0.999, 0.7738], ["O", 0.5583, 0.0699, 0.7201], ["O", 0.2533, 0.0912, 0.722]]}, "structure_after_r2scan": {"lattice_angstrom": [[9.228, 5.328, 0.0], [-9.228, 5.328, 0.0], [0.0, 0.0, 50.874]], "sites_fractional": [["Si", 0.9955, 0.4933, 0.531], ["Si", 0.1668, 0.8359, 0.5401], ["Si", 0.0065, 0.005, 0.5449], ["Si", 0.1725, 0.3407, 0.5411], ["Si", 0.3358, 0.6704, 0.54], ["Si", 0.3534, 0.1689, 0.5355], ["Si", 0.5063, 0.4982, 0.5391], ["Si", 0.6704, 0.833, 0.5396], ["Si", 0.4979, 0.0214, 0.5353], ["Si", 0.6419, 0.3075, 0.5374], ["Si", 0.8348, 0.6634, 0.542], ["Si", 0.8253, 0.1592, 0.5399], ["C", 0.1641, 0.6647, 0.5272], ["C", 0.324, 0.9929, 0.5234], ["C", 0.1754, 0.1711, 0.5297], ["C", 0.3384, 0.5046, 0.5275], ["C", 0.501, 0.8418, 0.5283], ["C", 0.5022, 0.3388, 0.5231], ["C", 0.6706, 0.6662, 0.5271], ["C", 0.8377, 0.0005, 0.5278], ["C", 0.6722, 0.1667, 0.5234], ["C", 0.8245, 0.49, 0.5288], ["C", 0.9993, 0.8327, 0.5287], ["C", 0.9989, 0.3274, 0.5271], ["Si", 0.1668, 0.667, 0.4889], ["Si", 0.3306, 0.9982, 0.4877], ["Si", 0.1688, 0.1673, 0.4906], ["Si", 0.3349, 0.5007, 0.49], ["Si", 0.5009, 0.8357, 0.49], ["Si", 0.5001, 0.3345, 0.4876], ["Si", 0.6683, 0.6673, 0.49], ["Si", 0.8345, 0.9995, 0.4905], ["Si", 0.6679, 0.1662, 0.4878], ["Si", 0.8302, 0.4979, 0.4891], ["Si", 0.9991, 0.8342, 0.4909], ["Si", 0.9997, 0.3311, 0.4889], ["C", 0.1667, 0.5, 0.4769], ["C", 0.3333, 0.8333, 0.4769], ["C", 0.1667, 1.0, 0.4769], ["C", 0.3333, 0.3333, 0.4769], ["C", 0.5, 0.6667, 0.4769], ["C", 0.5, 0.1667, 0.4769], ["C", 0.6667, 0.5, 0.4769], ["C", 0.8333, 0.8333, 0.4769], ["C", 0.6667, 1.0, 0.4769], ["C", 0.8333, 0.3333, 0.4769], ["C", 0.0, 0.6667, 0.4769], ["C", 0.0, 0.1667, 0.4769], ["Si", 0.1667, 0.5, 0.4397], ["Si", 0.3333, 0.8333, 0.4397], ["Si", 0.1667, 1.0, 0.4397], ["Si", 0.3333, 0.3333, 0.4397], ["Si", 0.5, 0.6667, 0.4397], ["Si", 0.5, 0.1667, 0.4397], ["Si", 0.6667, 0.5, 0.4397], ["Si", 0.8333, 0.8333, 0.4397], ["Si", 0.6667, 1.0, 0.4397], ["Si", 0.8333, 0.3333, 0.4397], ["Si", 0.0, 0.6667, 0.4397], ["Si", 0.0, 0.1667, 0.4397], ["C", 0.1667, 0.6667, 0.4273], ["C", 0.3333, 0.0, 0.4273], ["C", 0.1667, 0.1667, 0.4273], ["C", 0.3333, 0.5, 0.4273], ["C", 0.5, 0.8333, 0.4273], ["C", 0.5, 0.3333, 0.4273], ["C", 0.6667, 0.6667, 0.4273], ["C", 0.8333, 0.0, 0.4273], ["C", 0.6667, 0.1667, 0.4273], ["C", 0.8333, 0.5, 0.4273], ["C", 0.0, 0.8333, 0.4273], ["C", 0.0, 0.3333, 0.4273], ["Si", 0.1667, 0.6667, 0.3902], ["Si", 0.3333, 0.0, 0.3902], ["Si", 0.1667, 0.1667, 0.3902], ["Si", 0.3333, 0.5, 0.3902], ["Si", 0.5, 0.8333, 0.3902], ["Si", 0.5, 0.3333, 0.3902], ["Si", 0.6667, 0.6667, 0.3902], ["Si", 0.8333, 0.0, 0.3902], ["Si", 0.6667, 0.1667, 0.3902], ["Si", 0.8333, 0.5, 0.3902], ["Si", 0.0, 0.8333, 0.3902], ["Si", 0.0, 0.3333, 0.3902], ["C", 1.0, 0.5, 0.3779], ["C", 0.1667, 0.8333, 0.3779], ["C", 0.0, 0.0, 0.3779], ["C", 0.1667, 0.3333, 0.3779], ["C", 0.3333, 0.6667, 0.3779], ["C", 0.3333, 0.1667, 0.3779], ["C", 0.5, 0.5, 0.3779], ["C", 0.6667, 0.8333, 0.3779], ["C", 0.5, 1.0, 0.3779], ["C", 0.6667, 0.3333, 0.3779], ["C", 0.8333, 0.6667, 0.3779], ["C", 0.8333, 0.1667, 0.3779], ["Si", 1.0, 0.5, 0.3407], ["Si", 0.1667, 0.8333, 0.3407], ["Si", 0.0, 0.0, 0.3407], ["Si", 0.1667, 0.3333, 0.3407], ["Si", 0.3333, 0.6667, 0.3407], ["Si", 0.3333, 0.1667, 0.3407], ["Si", 0.5, 0.5, 0.3407], ["Si", 0.6667, 0.8333, 0.3407], ["Si", 0.5, 1.0, 0.3407], ["Si", 0.6667, 0.3333, 0.3407], ["Si", 0.8333, 0.6667, 0.3407], ["Si", 0.8333, 0.1667, 0.3407], ["C", 0.1667, 0.6667, 0.3283], ["C", 0.3333, 0.0, 0.3283], ["C", 0.1667, 0.1667, 0.3283], ["C", 0.3333, 0.5, 0.3283], ["C", 0.5, 0.8333, 0.3283], ["C", 0.5, 0.3333, 0.3283], ["C", 0.6667, 0.6667, 0.3283], ["C", 0.8333, 0.0, 0.3283], ["C", 0.6667, 0.1667, 0.3283], ["C", 0.8333, 0.5, 0.3283], ["C", 0.0, 0.8333, 0.3283], ["C", 0.0, 0.3333, 0.3283], ["H", 0.1667, 0.6667, 0.3073], ["H", 0.3333, 0.0, 0.3073], ["H", 0.1667, 0.1667, 0.3073], ["H", 0.3333, 0.5, 0.3073], ["H", 0.5, 0.8333, 0.3073], ["H", 0.5, 0.3333, 0.3073], ["H", 0.6667, 0.6667, 0.3073], ["H", 0.8333, 0.0, 0.3073], ["H", 0.6667, 0.1667, 0.3073], ["H", 0.8333, 0.5, 0.3073], ["H", 0.0, 0.8333, 0.3073], ["H", 0.0, 0.3333, 0.3073], ["Si", 0.9922, 0.5028, 0.9984], ["Si", 0.1656, 0.8476, 0.9955], ["Si", 0.9988, 0.9998, 0.0057], ["Si", 0.1775, 0.3689, 0.9993], ["Si", 0.3129, 0.6398, 0.9997], ["Si", 0.3347, 0.1657, 0.0059], ["Si", 0.5011, 0.5079, 0.0003], ["Si", 0.6698, 0.8317, 0.9996], ["Si", 0.4953, 0.9884, 0.9975], ["Si", 0.6562, 0.3245, 0.9982], ["Si", 0.8271, 0.6617, 0.9983], ["Si", 0.8388, 0.17, 0.9983], ["C", 0.1613, 0.6721, 0.0099], ["C", 0.3332, 0.9991, 0.0124], ["C", 0.1673, 0.1755, 0.0084], ["C", 0.3398, 0.5008, 0.0164], ["C", 0.4946, 0.8222, 0.0107], ["C", 0.4971, 0.335, 0.0125], ["C", 0.6696, 0.668, 0.0128], ["C", 0.8345, 0.0035, 0.0127], ["C", 0.6651, 0.1605, 0.0107], ["C", 0.8259, 0.4966, 0.0121], ["C", 0.9965, 0.8316, 0.0115], ["C", 0.9988, 0.3382, 0.0118], ["Si", 0.1659, 0.6686, 0.048], ["Si", 0.3344, 0.9991, 0.0495], ["Si", 0.167, 0.1695, 0.0501], ["Si", 0.3346, 0.5009, 0.0512], ["Si", 0.4981, 0.8296, 0.0483], ["Si", 0.5004, 0.334, 0.0498], ["Si", 0.6667, 0.6663, 0.0492], ["Si", 0.8324, 1.0, 0.0499], ["Si", 0.667, 0.1657, 0.0482], ["Si", 0.8317, 0.4989, 0.0487], ["Si", 0.9983, 0.831, 0.0493], ["Si", 0.9997, 0.3352, 0.0488], ["C", 0.1667, 0.5, 0.0618], ["C", 0.3333, 0.8333, 0.0618], ["C", 0.1667, 1.0, 0.0618], ["C", 0.3333, 0.3333, 0.0618], ["C", 0.5, 0.6667, 0.0618], ["C", 0.5, 0.1667, 0.0618], ["C", 0.6667, 0.5, 0.0618], ["C", 0.8333, 0.8333, 0.0618], ["C", 0.6667, 1.0, 0.0618], ["C", 0.8333, 0.3333, 0.0618], ["C", 0.0, 0.6667, 0.0618], ["C", 0.0, 0.1667, 0.0618], ["Si", 0.1667, 0.5, 0.099], ["Si", 0.3333, 0.8333, 0.099], ["Si", 0.1667, 1.0, 0.099], ["Si", 0.3333, 0.3333, 0.099], ["Si", 0.5, 0.6667, 0.099], ["Si", 0.5, 0.1667, 0.099], ["Si", 0.6667, 0.5, 0.099], ["Si", 0.8333, 0.8333, 0.099], ["Si", 0.6667, 1.0, 0.099], ["Si", 0.8333, 0.3333, 0.099], ["Si", 0.0, 0.6667, 0.099], ["Si", 0.0, 0.1667, 0.099], ["C", 0.1667, 0.6667, 0.1114], ["C", 0.3333, 0.0, 0.1114], ["C", 0.1667, 0.1667, 0.1114], ["C", 0.3333, 0.5, 0.1114], ["C", 0.5, 0.8333, 0.1114], ["C", 0.5, 0.3333, 0.1114], ["C", 0.6667, 0.6667, 0.1114], ["C", 0.8333, 0.0, 0.1114], ["C", 0.6667, 0.1667, 0.1114], ["C", 0.8333, 0.5, 0.1114], ["C", 0.0, 0.8333, 0.1114], ["C", 0.0, 0.3333, 0.1114], ["Si", 0.1667, 0.6667, 0.1485], ["Si", 0.3333, 0.0, 0.1485], ["Si", 0.1667, 0.1667, 0.1485], ["Si", 0.3333, 0.5, 0.1485], ["Si", 0.5, 0.8333, 0.1485], ["Si", 0.5, 0.3333, 0.1485], ["Si", 0.6667, 0.6667, 0.1485], ["Si", 0.8333, 0.0, 0.1485], ["Si", 0.6667, 0.1667, 0.1485], ["Si", 0.8333, 0.5, 0.1485], ["Si", 0.0, 0.8333, 0.1485], ["Si", 0.0, 0.3333, 0.1485], ["C", 1.0, 0.5, 0.1607], ["C", 0.1667, 0.8333, 0.1607], ["C", 0.0, 0.0, 0.1607], ["C", 0.1667, 0.3333, 0.1607], ["C", 0.3333, 0.6667, 0.1607], ["C", 0.3333, 0.1667, 0.1607], ["C", 0.5, 0.5, 0.1607], ["C", 0.6667, 0.8333, 0.1607], ["C", 0.5, 1.0, 0.1607], ["C", 0.6667, 0.3333, 0.1607], ["C", 0.8333, 0.6667, 0.1607], ["C", 0.8333, 0.1667, 0.1607], ["Si", 1.0, 0.5, 0.198], ["Si", 0.1667, 0.8333, 0.198], ["Si", 0.0, 0.0, 0.198], ["Si", 0.1667, 0.3333, 0.198], ["Si", 0.3333, 0.6667, 0.198], ["Si", 0.3333, 0.1667, 0.198], ["Si", 0.5, 0.5, 0.198], ["Si", 0.6667, 0.8333, 0.198], ["Si", 0.5, 1.0, 0.198], ["Si", 0.6667, 0.3333, 0.198], ["Si", 0.8333, 0.6667, 0.198], ["Si", 0.8333, 0.1667, 0.198], ["C", 0.1667, 0.6667, 0.2104], ["C", 0.3333, 0.0, 0.2104], ["C", 0.1667, 0.1667, 0.2104], ["C", 0.3333, 0.5, 0.2104], ["C", 0.5, 0.8333, 0.2104], ["C", 0.5, 0.3333, 0.2104], ["C", 0.6667, 0.6667, 0.2104], ["C", 0.8333, 0.0, 0.2104], ["C", 0.6667, 0.1667, 0.2104], ["C", 0.8333, 0.5, 0.2104], ["C", 0.0, 0.8333, 0.2104], ["C", 0.0, 0.3333, 0.2104], ["H", 0.1667, 0.6667, 0.2314], ["H", 0.3333, 0.0, 0.2314], ["H", 0.1667, 0.1667, 0.2314], ["H", 0.3333, 0.5, 0.2314], ["H", 0.5, 0.8333, 0.2314], ["H", 0.5, 0.3333, 0.2314], ["H", 0.6667, 0.6667, 0.2314], ["H", 0.8333, 0.0, 0.2314], ["H", 0.6667, 0.1667, 0.2314], ["H", 0.8333, 0.5, 0.2314], ["H", 0.0, 0.8333, 0.2314], ["H", 0.0, 0.3333, 0.2314], ["Sr", 0.0043, 0.4885, 0.6583], ["O", 0.8411, 0.6428, 0.5739], ["Sr", 0.0196, 0.9621, 0.7499], ["O", 0.1958, 0.8482, 0.5716], ["O", 0.5835, 0.7693, 0.7486], ["Al", 0.7012, 0.691, 0.7485], ["Sr", 0.2827, 0.5268, 0.8748], ["N", 0.1634, 0.8974, 0.9636], ["O", 0.3894, 0.2698, 0.792], ["O", 0.7625, 0.3655, 0.7197], ["O", 0.2893, 0.7946, 0.9231], ["O", 0.4707, 0.4693, 0.8994], ["Sr", 0.0318, 0.7102, 0.9257], ["O", 0.3958, 0.0999, 0.9212], ["O", 0.6652, 0.242, 0.7854], ["Sr", 0.0453, 0.3712, 0.9393], ["Sr", 0.6277, 0.4853, 0.6921], ["O", 0.3933, 0.1244, 0.8611], ["O", 0.4879, 0.7397, 0.8661], ["Sr", 0.9056, 0.5916, 0.7403], ["O", 0.6746, 0.9249, 0.9148], ["O", 0.4563, 0.0117, 0.6273], ["Sr", 0.9725, 0.7402, 0.8536], ["Sr", 0.2803, 0.0845, 0.595], ["N", 0.1715, 0.6916, 0.8623], ["Sr", 0.3869, 0.5366, 0.5989], ["O", 0.8572, 0.4074, 0.6211], ["Sr", 0.5655, 0.318, 0.8905], ["O", 0.2397, 0.5117, 0.8239], ["O", 0.1702, 0.5762, 0.7254], ["O", 0.3849, 0.2992, 0.6249], ["Al", 0.329, 0.9456, 0.9443], ["Sr", 0.2723, 0.8589, 0.7194], ["Sr", 0.2701, 0.3808, 0.6546], ["O", 0.9596, 0.8487, 0.8966], ["Sr", 0.1893, 0.0765, 0.893], ["O", 0.1283, 0.1053, 0.6698], ["Sr", 0.1828, 0.2682, 0.8046], ["O", 0.1232, 0.7991, 0.7605], ["O", 0.7263, 0.6367, 0.6481], ["Al", 0.7873, 0.4738, 0.9532], ["N", 0.4958, 0.1631, 0.5595], ["Al", 0.0173, 0.7582, 0.7908], ["O", 0.4954, 0.523, 0.9692], ["N", 0.2236, 0.5007, 0.9734], ["Al", 0.9463, 0.117, 0.674], ["O", 0.5797, 0.5005, 0.744], ["O", 0.7963, 0.1572, 0.5713], ["Al", 0.6532, 0.7567, 0.6531], ["Al", 0.1914, 0.1684, 0.7026], ["Al", 0.1894, 0.6562, 0.8282], ["N", 0.0216, 0.022, 0.578], ["Sr", 0.3567, 0.1025, 0.6596], ["O", 0.1905, 0.8195, 0.6737], ["Sr", 0.4792, 0.7405, 0.9445], ["O", 0.0552, 0.3311, 0.7732], ["N", 0.4736, 0.9598, 0.9652], ["O", 0.9593, 0.4975, 0.9664], ["O", 0.7337, 0.6932, 0.8314], ["Al", 0.8375, 0.8351, 0.8069], ["O", 0.5957, 0.2407, 0.6757], ["Sr", 0.8936, 0.3299, 0.8055], ["Sr", 0.6788, 0.7401, 0.8879], ["Sr", 0.8933, 0.9739, 0.9381], ["O", 0.8655, 0.1709, 0.9664], ["Sr", 0.0795, 0.597, 0.5922], ["O", 0.8281, 0.6497, 0.9658], ["Sr", 0.961, 0.8303, 0.6752], ["N", 0.6316, 0.3187, 0.9657], ["O", 0.8036, 0.1642, 0.6904], ["O", 0.1643, 0.3677, 0.5724], ["Sr", 0.9778, 0.3216, 0.7292], ["O", 0.5602, 0.7594, 0.6243], ["N", 0.8256, 0.7173, 0.7769], ["O", 0.7514, 0.9394, 0.8024], ["O", 0.8097, 0.4515, 0.9194], ["N", 0.0426, 0.9202, 0.8106], ["Sr", 0.4857, 0.2427, 0.75], ["Sr", 0.3295, 0.039, 0.8174], ["Sr", 0.3937, 0.5609, 0.722], ["O", 0.3475, 0.8059, 0.8076], ["Sr", 0.3801, 0.3241, 0.942], ["O", 0.0076, 0.2667, 0.6523], ["Sr", 0.8202, 0.8175, 0.6015], ["O", 0.3302, 0.6809, 0.5717], ["N", 0.8059, 0.9421, 0.6597], ["Sr", 0.3994, 0.8956, 0.8815], ["Sr", 0.6449, 0.4676, 0.7992], ["O", 0.3391, 0.3446, 0.698], ["O", 0.2067, 0.5625, 0.6298], ["Sr", 0.714, 0.161, 0.6439], ["O", 0.6988, 0.8452, 0.9687], ["Al", 0.6695, 0.1991, 0.7032], ["Sr", 0.2063, 0.6107, 0.7739], ["Sr", 0.5194, 0.7271, 0.8229], ["Sr", 0.3721, 0.7801, 0.6517], ["N", 0.0192, 0.6013, 0.8063], ["Sr", 0.6596, 0.1331, 0.9382], ["O", 0.5173, 0.6874, 0.6795], ["Sr", 0.654, 0.4389, 0.6092], ["O", 0.6611, 0.8202, 0.571], ["O", 0.5152, 0.4699, 0.5701], ["N", 0.8253, 0.7526, 0.7184], ["O", 0.014, 0.1337, 0.7108], ["Sr", 0.694, 0.9057, 0.7073], ["O", 0.1255, 0.2136, 0.9218], ["Sr", 0.5241, 0.9168, 0.5902], ["Sr", 0.9877, 0.2094, 0.6017], ["Sr", 0.6001, 0.9827, 0.7748], ["O", 0.5497, 0.0493, 0.7236], ["O", 0.2427, 0.071, 0.7228]]}, "definitions": "The barrier for holes is the channel's valence edge less the insulator's, and that for electrons is the insulator's conduction edge less the channel's. By our own rule, the glass's valence edge passes over one filled level for every 20 anions, which in oxides usually puts it 0.2 to 0.7 eV under the highest, and with nitrogen can put it further. Its conduction edge passes over up to as many empty levels that are spread over fewer than ten atoms.", "run_times": ["r²SCAN and HSE06 on the channel's crystal (8 atoms): 8 s on 16 vCPUs (Intel Xeon).", "melt, quench and vibrations of the glass with PET-MAD, 6 runs (110 atoms): 1,805 to 2,743 s each on 4 vCPUs (AMD EPYC).", "r²SCAN relaxation of the glass in the DFT code, 5 runs (110 atoms): 132 to 558 s each on 16 vCPUs (AMD EPYC, Intel Xeon).", "levels of the glass in the DFT code, once with HSE06 and twice with dielectric-dependent PBE0, 5 runs (110 atoms): 309 to 393 s each on 16 vCPUs (AMD EPYC).", "r²SCAN relaxation of the glass in the DFT code, with no result: 374 s on 16 vCPUs (Intel Xeon).", "melt and quench of the insulator on the channel with PET-MAD, 10 runs (279 atoms): 952 to 2,575 s each on 16 vCPUs (AMD EPYC).", "r²SCAN relaxation of the stack in the DFT code, 10 runs (375 atoms): 271 to 1,254 s each on 16 vCPUs (AMD EPYC, Intel Xeon)."]}